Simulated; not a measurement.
{"formula": "BaTe", "space_group": "P6_3/mmc", "property": "self-trapping of a carrier as a small polaron", "of": {"carrier": "electron"}, "method": {"name": "r²SCAN+rVV10 supercell at one k-point, searched from several distortions in PBEsol, with the carrier's self-interaction avoided by taking its energy from an orbital of the distorted, neutral cell and its forces from a run with a twentieth of it", "program": "VASP 6.6.1, with our DFT code for the permittivities", "known_error": "In 34 cases in oxides and halides, of which only three were free holes, it agreed with measurement on whether a carrier traps itself."}, "notes": ["A starting distortion around a single atom was calculated for Ba, and for no other element.", "The values leave out spin–orbit coupling.", "The remaining notes are on the crystal's structure and ground state.", "The gap in r²SCAN+rVV10 is typically 20 to 30% too narrow, by our tests."], "values": {"trapping_energy_eV": 0.0}, "structure": {"cell": {"a": 4.803, "c": 8.586}, "sites": [["Ba", "2c", "1/3", "2/3", 0.25], ["Te", "2a", 0, 0, 0]], "relaxed_in": "r²SCAN+rVV10", "starting_structure": "a calculated one from the Alexandria database"}, "ground_state": {"method": "r²SCAN+rVV10", "program": "our DFT code", "energy_above_hull_meV_per_atom": 79, "magnetic_order": "none"}, "notes_on_the_results": {"notes": ["The supercell has 48 atoms, and its images lie 9.6 Å apart. In that cell, at one mean-value k-point, away from Γ, VASP relaxed one starting distortion with PBEsol, in which it never bound the electron, and then that one with r²SCAN+rVV10. In r²SCAN+rVV10, at that k-point, the undistorted cell's lowest empty orbital is 87% on Ba and 13% on Te, counting only what lies within spheres about the atoms, which would miss much of it if it is s-like.", "No self-trapped electron was found. From the likeliest starting structure it spread too far to count as localised in both functionals, even when the forces that it exerts on the atoms were artificially increased. So the trapping energy is given as 0. A large polaron, wider than the cell, isn't ruled out.", "The remaining notes are on the crystal's structure and ground state.", "The crystal lies 79 meV per atom above another structure of this formula, a measured one (COD 9008602) in space group Fm-3m."]}, "run_times": {"this_property": ["Our DFT code, r²SCAN single point, 2 runs (4 atoms): 4 s (75 k-points) and 5 s (320 k-points) on 4 vCPUs (AMD EPYC).", "Our DFT code, r²SCAN single point with band energies, 2 runs (4 atoms, 75 k-points): 5 s (bands at 19 k-points) and 7 s (bands at 56 k-points) on 4 vCPUs (AMD EPYC).", "Our DFT code, r²SCAN DFPT Γ-point phonons, permittivity and Born charges with their ground state (4 atoms, 144 k-points, 405-point k-mesh for the density and further k-points of its own for the field's response): 99 s on 4 vCPUs (Intel Xeon)."]}}